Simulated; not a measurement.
{"formula": "Au5Bi", "space_group": "Cmmm", "property": "optical response and colour of a metal", "method": {"name": "r²SCAN", "program": "dft", "known_error": "In our tests on 21 metals, its reflectance near 633 nm missed the measured one by 4 percentage points in the median, but by 19 to 28 in copper, TiN and AuAl₂, and in an earlier test by 38 in VN."}, "notes": ["The spectrum is that of independent particles, without local fields or spin–orbit coupling. The free electrons' damping isn't calculated, but taken as 0.1 eV. The transitions between bands are smeared by 0.1 eV, and their lifetimes, which would smooth peaks and dips, are left out.", "A reflectance is a flat surface's at normal incidence, and the colour is that of its mirror reflection in daylight. They and ε are means over polarisations. The film is free-standing and has that mean ε, and the sunlight is AM1.5G. The sphere is far smaller than the wavelength, and a value for a range is a mean over photon energy.", "r²SCAN puts the filled d bands of Au too high, so any transitions from them begin too low, in a true metal by some tenths of an eV.", "The lowest plasmon is taken as the first energy at which ε₁ rises through zero with an ε₂ under 2, or under 5 if that zero is sharp."], "structure": {"cell": {"a": 4.464, "b": 12.425, "c": 4.212}, "sites": [["Au", "2a", 0, 0, 0], ["Au", "4i", 0, 0.324, 0], ["Au", "4j", 0, 0.1692, 0.5], ["Bi", "2c", 0.5, 0, 0.5]], "relaxed_in": "r²SCAN", "starting_structure": "a calculated one from the Alexandria database"}, "values": {"unscreened_plasma_energy_of_free_electrons_eV": 5.98, "least_unscreened_plasma_energy_over_polarisations_eV": 5.46, "polarisation_of_plasmon_and_onset": "along a", "lowest_plasmon_eV": null, "interband_onset_eV": null, "reflectance_percent": {"450 nm": 61, "550 nm": 72, "633 nm": 73, "650 nm": 73}, "permittivity_at_633_nm": {"ε1": -19, "ε2": 25}, "interband_ε2": {"0.5 eV": 73, "0.75 eV": 45, "1 eV": 40, "1.25 eV": 42, "1.5 eV": 37, "2 eV": 23, "3 eV": 9.5, "5 eV": 5.9}, "plasmonic_quality_−ε1/ε2_at_633_nm": 0.74, "colour_CIELAB": {"L*": 88, "a*": -1, "b*": 8, "C*": 9}, "sunlight_absorbed_by_an_opaque_piece_percent": 30, "daylight_through_a_10_nm_film_percent": 22, "width_of_hyperbolic_range_eV": 0.0, "absorption_of_a_small_sphere_in_water_um2_per_um3": {"400 to 700 nm": 17, "700 to 1350 nm": 3.4}, "mean_interband_ε2_from_800_to_2500_nm": 45}, "ground_state": {"method": "r²SCAN", "program": "dft", "energy_above_hull_meV_per_atom": 89, "magnetic_order": "none"}, "notes_on_the_results": {"notes": ["The free electrons' plasma energy is 5.98 eV (6.5 along a, 5.5 along b and 5.9 along c). The plasmon is given for light polarised along a, where the crystal conducts best. That polarisation's ε₁ first rises through zero at 10.64 eV, but with an ε₂ of 2.1 that is too damped to count as a plasmon. With such a loss a zero counts only if its width is under a fifth of its energy, and this one's width is 6.71 eV. That polarisation has no plasmon up to 23 eV.", "For light polarised along a, the ε₂ of the transitions between bands is already over 1 at 0.3 eV, the lowest energy that is looked at, so no onset is given.", "The absorption of a small sphere of it in water has no strong, clear peak between 0.5 and 5 eV, but rises to 82 μm² per μm³ by 5 eV. The sphere's plasmon needs ε₁ near −3.5 and a small ε₂."]}, "run_times": {"this_property": ["r²SCAN single point with independent-particle optics (6 atoms, 480 k-points, 240-point k-mesh for the optics, 92 bands, k·p interpolation between the k-points): 54 s on 4 vCPUs (AMD EPYC)."]}}